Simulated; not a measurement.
{"material": "A free film of wurtzite (P6₃mc) AlN with (10-10) faces, 6 layers of cations thick, in a 2×1 cell, at its crystal's own lattice, with 4 × (H2O taken up) on each face of the cell", "series": ["A free film of wurtzite (P6₃mc) AlN with (10-10) faces, 6 layers of cations thick, in a 2×1 cell, at its crystal's own lattice, with n × (H2O taken up) on each face of the cell. What changes is the number n.", "A free film of wurtzite (P6₃mc) AlN with (10-10) faces, 6 layers of cations thick, in a 2×1 cell, at its crystal's own lattice, with both faces ended alike. What changes is the ending."], "method": "Plane-wave PAW DFT in VASP 6.6.1, with static nuclei and a 600 eV cutoff, on a neutral periodic film of Al24N24H16O8 with 14 Å of vacuum and a dipole correction. It was cut from the crystal's r²SCAN+rVV10 structure (indexed on a cell of 3.102, 3.102 and 4.970 Å at 90.0°, 90.0° and 120.0°), with a face of 6.203 × 4.970 Å at 90.0°. Energies are on a 2×2 k-mesh that is shifted off Γ. Levels are on a 2×4 one with Γ, which can miss a band's edge, and so are HSE06's energies, as differences from r²SCAN+rVV10's. One-shot HSE06 is HSE06's energy and levels on r²SCAN+rVV10's orbitals, without self-consistency. There is no vibrational energy, substrate or electrode. The learned potential PET-MAD, with an electrostatic term of ours, relaxed 1394 arrangements of a face on 2 cuts of the crystal, with the inside held, and then 64 whole films. With its steps, r²SCAN+rVV10 relaxed 6 structures, and this is the lowest that keeps the phase. The others ended +0.05, +0.10, +2.39, +2.40 and +2.41 eV from it. No larger cell was searched, and no other phase unless the film fell into it. Its cations were cut only as they can be in the face's smallest cell. Every atom was free, with no symmetry. The other functionals' values are single points on that structure and on its crystal's. By our own marks, a film keeps its phase if at most a twentieth of its middle layers' bonds break, as few are new, and as vectors they lie within 0.28 Å of the crystal's on average. A bond that moves by over 1.2 Å counts as broken.", "known_errors": ["r²SCAN+rVV10's adsorption energies of water, with no vibrations, against 10 heats measured on oxides' powders: 39% off on average (our mark is 25%), and 10 are too large in size; the changes between them are 59% off (mark 50%), and 26 of 33 go the right way. This missed our marks.", "r²SCAN+rVV10's adsorption energies of water and ammonia, with no vibrations, against 6 from thermal desorption off single faces of TiO2 and MgO: 24% off on average (our mark is 25%), and 5 are too large in size; the changes between them are 40% off (mark 50%), and 6 of 6 go the right way. This met our marks.", "r²SCAN+rVV10's surface energies with water, against 7 measured on powders: 62% off on average (our mark is 25%), and 0 are too large in size; the changes between them are 92% off (mark 50%), and 13 of 17 go the right way. This missed our marks.", "The crystals' ionisation energies in HSE06, one-shot or self-consistent, against 9 from photoemission on oxides and GaN: 7% off on average (our mark is 10%), and 3 are too large in size; the changes between them are 71% off (mark 50%), and 24 of 27 go the right way. This missed our marks.", "A search with twice the effort, from another seed, found a lower form, by over 0.02 J/m², in 3 of 34 films with an ending or moved ions that keep their phase. The largest gain was 0.09 J/m², or 8% of their mean surface energy.", "The records give the forms so found, but a film with no such start may have missed as much.", "With hydrogen on the faces, the levels depend on which of several nearly tied arrangements is lowest. In 33 of our first 94 watered films with several forms, those within 0.1 eV of each other differed by over 0.5 eV in the vacuum's step, and by up to 1.9 eV, or 30% of an ionisation energy.", "In PBEsol, Quantum ESPRESSO's energies for each area differ from VASP's by 1.1% on average, in 82 of our bare films.", "On average over the 39 of our bare AlN films that had both, one-shot HSE06 differs from self-consistent HSE06 by 0.2% in the energy for each area, +0.12 eV (+1.9%) in the ionisation energy and +0.01 eV (+0.3%) in the gap."], "thickness_at_the_crystal's_density_nm": 1.61, "r²SCAN+rVV10_phase": "Of the 48 bonds that its middle has as cut, it has broken 0, and it has made 0 new. As vectors they lie 0.01 Å from the crystal's. The coordination there is 4.0. So it keeps its phase.", "energies": {"about": "The film's energy over that of its crystal and the gases, for the area of its two faces, so it's their mean. The cell takes up 8 H2O, as free molecules at 0 K.", "surface_energy_J_per_m2": {"r²SCAN+rVV10": -2.56, "r²SCAN": -2.615, "PBEsol": -2.348, "LDA": -2.82, "one-shot HSE06": -2.316}, "the_compound's_usual_phase": "wurtzite (P6₃mc)", "the_film's_energy_over_that_phase's_crystal_and_the_gases_meV_per_cation": {"r²SCAN+rVV10": -410.5, "r²SCAN": -419.2, "PBEsol": -376.4, "LDA": -452.2, "one-shot HSE06": -371.3}, "coverage": "12.98 × (H2O taken up) per nm²", "energy_of_the_change_from_the_bare_film_eV": {"for": "each (H2O taken up)", "r²SCAN+rVV10": -2.503, "r²SCAN": -2.435, "PBEsol": -2.262, "LDA": -2.542, "one-shot HSE06": -2.252, "methods_agree_on_the_sign": "yes"}}, "r²SCAN+rVV10_stress": {"about": "The film's stress beyond its crystal's, as the mean of its two faces. It's positive where a face would shrink, and x is along the cell's first axis.", "surface_stress_N_per_m": {"xx": 0.76, "yy": 0.26, "xy": 0.0}}, "r²SCAN+rVV10_polarisation": {"cations'_mean_shift_against_the_anions_along_x_y_and_the_normal_A": {"in_the_crystal": [0.0, 0.588, 0.0], "in_the_film's_middle": [0.0, 0.588, 0.0]}, "about_that_shift": "The film's is the crystal's, plus the mean change in each middle cation's offset from the centre of the 5 anions that are its nearest in the unstrained crystal.", "that_shift_in_the_middle_along_the_crystal's_as_percent_of_it": 100}, "levels_eV": {"the_top's_vacuum_over_the_bottom's": {"r²SCAN+rVV10": 0.0, "r²SCAN": 0.0, "PBEsol": 0.0, "LDA": 0.0}, "about_the_edges": "Against the vacuum beside each face. The film's own edges are its last filled and first empty levels, wherever in the film they lie. The crystal's edges are those of the bulk, placed by the mean potential at the middle layers' cations, so they leave out surface states and confinement.", "the_film's_own_edges": {"r²SCAN+rVV10": {"top": {"ionisation_energy": 5.83, "electron_affinity": 2.12}, "bottom": {"ionisation_energy": 5.83, "electron_affinity": 2.12}, "gap": 3.71}, "one-shot HSE06": {"top": {"ionisation_energy": 6.57, "electron_affinity": 1.92}, "bottom": {"ionisation_energy": 6.57, "electron_affinity": 1.92}, "gap": 4.65}}, "the_crystal's_edges": {"r²SCAN+rVV10": {"top": {"ionisation_energy": 7.03, "electron_affinity": 2.12}, "bottom": {"ionisation_energy": 7.03, "electron_affinity": 2.12}, "gap": 4.92}, "one-shot HSE06": {"top": {"ionisation_energy": 7.6, "electron_affinity": 2.0}, "bottom": {"ionisation_energy": 7.6, "electron_affinity": 2.0}, "gap": 5.6}}, "change_in_the_crystal's_ionisation_energy_from_the_bare_film_as_the_faces'_mean": {"r²SCAN+rVV10": 0.78, "one-shot HSE06": 0.79, "methods_agree_on_the_sign": "yes"}}, "r²SCAN+rVV10_structure": {"about": "Coordinations are Hoppe's effective ones, with their weighted bond lengths. An anion's charge is Bader's, with its hydrogens'. A face's anions are those down to 1.2 Å under its outer layer of cations.", "space_group_within_0.05_A": "P2_1", "its_cut_leaves_two_like_faces": true, "the_crystal": {"coordination": 4.0, "bond_A": 1.888, "bader_charge_e": 2.42, "anions": ["4 N on 4 cations at 1.89 Å, -2.42 e"]}, "layers_of_cations_from_the_top": {"coordination": [3.9, 4.0, 4.0, 4.0, 4.0, 3.9], "bond_A": [1.817, 1.88, 1.888, 1.888, 1.88, 1.817], "bader_charge_e": [2.45, 2.42, 2.42, 2.42, 2.42, 2.45]}, "spacings_between_them_A": [3.475, 2.682, 2.686, 2.682, 3.475], "their_changes_from_the_crystal's_percent": [29.4, -0.2, 0.0, -0.2, 29.4], "each_face's_anions_and_any_foreign_ones_inside": {"top": ["1 NH on 3 cations at 1.89 Å, -1.61 e", "1 NH2 on 1 cation at 1.83 Å, -0.77 e", "1 NH3 on 1 cation at 1.98 Å, -0.00 e", "2 O on 2 cations at 1.72 Å, -1.64 e", "1 OH on 1 cation at 1.73 Å, -0.87 e"], "bottom": ["1 NH on 3 cations at 1.89 Å, -1.61 e", "1 NH2 on 1 cation at 1.83 Å, -0.77 e", "1 NH3 on 1 cation at 1.98 Å, -0.00 e", "2 O on 2 cations at 1.72 Å, -1.64 e", "1 OH on 1 cation at 1.73 Å, -0.86 e"], "inside": ["2 NH on 3 cations at 1.89 Å, -1.62 e", "2 O on 3 cations at 1.81 Å, -1.69 e"]}, "cell_A": [[6.203, 0.0, 0.0], [0.0, 4.97, 0.0], [0.0, 0.0, 38.9]], "fractional_positions": {"H": "0.5741 0.1676 0.8198; 0.4059 0.0657 0.7905; 0.7027 0.7885 0.7862; 0.9472 0.9583 0.7627; 0.0935 0.2421 0.7599; 0.9811 0.1041 0.7258; 0.5097 0.9508 0.7066; 0.1299 0.4431 0.6732; 0.3689 0.9434 0.3268; 0.9891 0.4510 0.2934; 0.5176 0.6052 0.2743; 0.4049 0.7434 0.2402; 0.5511 0.4595 0.2373; 0.7958 0.2898 0.2139; 0.0923 0.5671 0.2094; 0.9235 0.6684 0.1802", "N": "0.5592 0.1282 0.7944; 0.9584 0.1467 0.7514; 0.5053 0.8661 0.6825; 0.2654 0.3748 0.6609; 0.2511 0.8759 0.6152; 0.7493 0.8735 0.6152; 0.9987 0.3745 0.5926; 0.4981 0.3752 0.5916; 0.9996 0.8749 0.5462; 0.4996 0.8749 0.5460; 0.7495 0.3749 0.5230; 0.2485 0.3748 0.5230; 0.2502 0.8748 0.4770; 0.7492 0.8749 0.4770; 0.9991 0.3750 0.4540; 0.4991 0.3750 0.4538; 0.0007 0.8754 0.4084; 0.5001 0.8747 0.4074; 0.7495 0.3737 0.3848; 0.2476 0.3761 0.3848; 0.2334 0.8751 0.3391; 0.9936 0.3664 0.3175; 0.5400 0.6479 0.2486; 0.9389 0.6292 0.2056", "O": "0.7977 0.6494 0.7765; 0.5417 0.3479 0.7251; 0.9997 0.9224 0.6802; 0.7193 0.3607 0.6570; 0.7795 0.8610 0.3430; 0.4992 0.4226 0.3199; 0.9571 0.8484 0.2749; 0.7009 0.1506 0.2236", "Al": "0.6908 0.3459 0.7627; 0.5115 0.4889 0.6858; 0.2466 0.9930 0.6617; 0.7570 0.9983 0.6610; 0.2505 0.4964 0.6150; 0.7470 0.4952 0.6144; 0.0005 0.9920 0.5924; 0.4995 0.9937 0.5921; 0.9991 0.4928 0.5462; 0.4987 0.4935 0.5458; 0.2496 0.9931 0.5231; 0.7494 0.9931 0.5231; 0.7492 0.4931 0.4769; 0.2491 0.4931 0.4769; 0.0000 0.9936 0.4542; 0.4996 0.9930 0.4538; 0.9993 0.4938 0.4079; 0.4983 0.4922 0.4076; 0.7518 0.9954 0.3856; 0.2483 0.9966 0.3850; 0.7418 0.4985 0.3390; 0.2522 0.4933 0.3384; 0.9873 0.9892 0.3142; 0.8076 0.8470 0.2373"}}, "run_times": ["a crystal's r²SCAN+rVV10 relaxation in VASP, with steps from PET-MAD (4 atoms): 162 s on 8 vCPUs (AMD EPYC).", "a search of the faces with the learned potential PET-MAD, 7 runs (24 to 72 atoms): 114 to 1,349 s each on 16 vCPUs (AMD EPYC, Intel Xeon).", "a film's r²SCAN+rVV10 relaxation in VASP, with steps from PET-MAD (24 atoms): 207 s on 16 vCPUs (AMD EPYC).", "a film's r²SCAN+rVV10 relaxation in VASP, with steps from PET-MAD, 6 runs (72 atoms): 768 to 1,504 s each on 32 vCPUs (AMD EPYC, Intel Xeon).", "relaxations with the learned potential PET-MAD, 4 runs (24 to 72 atoms): 24 to 75 s each on 8 vCPUs (AMD EPYC).", "a film's single points in VASP, in r²SCAN+rVV10, r²SCAN, PBEsol and the LDA, with Bader's charges by critic2 (72 atoms): 919 s on 32 vCPUs (Intel Xeon).", "a film's one-shot HSE06 single point in VASP, after one in r²SCAN+rVV10 (72 atoms): 850 s on 32 vCPUs (Intel Xeon).", "a crystal's single points in VASP, in r²SCAN+rVV10, r²SCAN, PBEsol and the LDA, with Bader's charges by critic2, 3 runs (4 to 8 atoms): 93 to 229 s each on 8 vCPUs (AMD EPYC).", "a crystal's one-shot HSE06 single point in VASP, after one in r²SCAN+rVV10, 3 runs (4 to 8 atoms): 56 to 110 s each on 8 vCPUs (AMD EPYC).", "a film's single points in VASP, in r²SCAN+rVV10, r²SCAN, PBEsol and the LDA, with Bader's charges by critic2 (24 atoms): 264 s on 16 vCPUs (AMD EPYC).", "a film's one-shot HSE06 single point in VASP, after one in r²SCAN+rVV10 (24 atoms): 206 s on 16 vCPUs (AMD EPYC).", "a film's HSE06 single point in VASP, after one in r²SCAN+rVV10 (24 atoms): 991 s on 32 vCPUs (AMD EPYC).", "a crystal's HSE06 single point in VASP, after one in r²SCAN+rVV10 (4 atoms): 214 s on 16 vCPUs (AMD EPYC).", "a molecule's r²SCAN+rVV10 relaxation in VASP, and its single points in the other functionals (3 atoms): 457 s on 16 vCPUs (AMD EPYC)."]}